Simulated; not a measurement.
{"material": "ZrO2 with uncompensated vacancies on 1.56% of the O sites, as a (001) film at 0% biaxial strain", "series": ["ZrO2 with n uncompensated anion vacancies, in a cell of 32 formula units, as a (001) film at 0% strain: the number n changes", "Fluorite oxides with 1 uncompensated anion vacancy, in a cell of 32 formula units, as a (001) film at 0% strain: the host changes", "ZrO2 with 1 uncompensated anion vacancy, in a cell of 32 formula units, as a (001) film: the strain changes"], "method": "Plane-wave PAW DFT in our DFT code, with static nuclei, in a neutral periodic cell of 32 formula units, Zr32O63. Structures were searched with the learned potential PET-MAD, which also proposed the steps, and relaxed on r²SCAN+rVV10's forces at the k-point (¼, ¼, ¼). Values in r²SCAN, PBEsol and LDA are each relaxed again in that functional, on its own lattice, and HSE06's are single points on the r²SCAN+rVV10 structures. Energies, gaps and charges are taken on four k-points that include Γ, after a search for lower electronic states, which also tries spin in the main method, and in the others if the gap is narrow. A gap is between the last filled and the first empty level there, a defect's included. The smooth cutoff is centred at 570 eV, or 510 eV in HSE06. The film is a bulk cell with no surfaces, whose plane is held at this strain from the same composition's stress-free polar phase (positive is tensile). It can stretch and shear out of that plane. The polar phase's long axis is a, its polar and spacer layers alternate along b, and its polar axis is c. Space groups are those of the pure oxides. Each phase was tested for a plateau by relaxing its atoms further, towards 0.001 eV/Å, and then its cell if they moved, and any fall of over 0.5 meV per formula unit was kept. Coordinations are Hoppe's effective ones, with their weighted bond lengths. Uncompensated vacancies were put in one at a time, and r²SCAN+rVV10 tried each on every distinct site of each stress-free phase. The search for the tetragonal phase leans against forms in which Hf and Zr lose their eighth bond, and of two searches for a sevenfold phase, one that keeps it whole is preferred to one that half collapses. Each rival phase is clamped to the same plane, in the lowest of the orientations that fit it best. The polar phase has the film's named orientation, and is listed again in its own lowest one, which is the fair match for its rivals. Lattices are in the first one's axes. The orientations that are tried follow the pure phase's shape and symmetry, so with dopants or vacancies an untried one can lie lower. The other methods keep the main one's orientations, which needn't be their lowest, as the functionals differ in how far they favour a denser one. A phase that wasn't found may last in an orientation that fits less well. Two cells' levels are lined up by the mean electrostatic potential at their O atoms. There is no vibrational, surface or interface energy.", "known_errors": ["The checks against measurements give mean differences, for r²SCAN+rVV10 unless another method is named. Our marks were set beforehand. A value's is in brackets, and changes between compositions or stresses have to be within 50% of their size, with 80% going the right way.", "The polar phase's lattice constants, against measured ones of HfO2 with Ce, Y or Zr and of ZrO2: 0.6% off on 16 values (mark 1%). This met our marks.", "The HSE06 gap, against a film of Hf0.5Zr0.5O2: 6% too high on 1 value (mark 10%). This met our marks.", "The tetragonal phase's energy over the monoclinic's at 0 K, against the heats of that change in hot HfO2 and ZrO2: 28% too high on 2 values (mark 30%); the change is 98% off. This missed our marks.", "Whether the dopants with which one lab found a high remanent polarisation (Y, La, Sr, Ba, Nd, Sm and Er) favour polar over monoclinic HfO2, at 6.25%, more than those with a low one (Al, Ga, In, Mg, Co and Ni): 42 of 42 pairs go the right way. This met our marks. The order within either group wasn't tested.", "Which way HfO2's phases move with more Y, Sr, Ba, Mg or Ce, against experiment: 5 of 6 go the right way. This met our marks. The wrong one is Mg's.", "Other dopants weren't checked, nor the effects of vacancies or strain.", "VASP's r²SCAN+rVV10 differs by 6% on 23 energies (of 36 meV per formula unit on average).", "In undoped crystals, on 33 energies (of 47 meV per formula unit on average), the differences from the RPA are 6% for r²SCAN+rVV10, 33% for r²SCAN, 13% for PBEsol, 35% for LDA and 50% for HSE06.", "A doped cell's stress-free phases are searched twice, the second time harder. So a lower form may remain.", "Another quasi-random arrangement of the dopants changed 84 energies between phases by 24% on average, and 28 meV per formula unit at most."], "energy_over_the_polar_phase_meV_per_formula_unit": {"monoclinic (P2₁/c)": {"r²SCAN+rVV10": -25.1, "r²SCAN": -38.4, "PBEsol": -42.0, "LDA": -29.9, "HSE06": -48.6, "methods_agree_on_the_sign": "yes"}, "antipolar orthorhombic (Pbca)": {"r²SCAN+rVV10": -14.8, "r²SCAN": -10.8, "PBEsol": -12.6, "LDA": -14.7, "HSE06": -8.3, "methods_agree_on_the_sign": "yes"}, "tetragonal (P4₂/nmc)": {"r²SCAN+rVV10": 30.2, "r²SCAN": 32.1, "PBEsol": 31.5, "LDA": 21.4, "HSE06": 34.5, "methods_agree_on_the_sign": "yes"}, "best-oriented polar": {"r²SCAN+rVV10": 0.0, "r²SCAN": 0.0, "PBEsol": 0.0, "LDA": 0.0, "HSE06": 0.0, "methods_agree_on_the_sign": "too close to tell"}}, "lowest_of_these": {"r²SCAN+rVV10": "monoclinic", "r²SCAN": "monoclinic", "PBEsol": "monoclinic", "LDA": "monoclinic", "HSE06": "monoclinic"}, "changes": {"from": "ZrO2 with uncompensated vacancies on 1.56% of the O sites, stress-free", "the monoclinic (P2₁/c) phase's energy over that of the polar phase in the film's named orientation, in meV per formula unit": {"r²SCAN+rVV10": 3.3, "r²SCAN": 5.9, "PBEsol": 4.5, "LDA": 3.4, "HSE06": 7.3, "methods_agree_on_the_sign": "yes"}, "the antipolar orthorhombic (Pbca) phase's energy over that of the polar phase in the film's named orientation, in meV per formula unit": {"r²SCAN+rVV10": 0.3, "r²SCAN": 0.6, "PBEsol": 0.1, "LDA": 0.0, "HSE06": 0.6, "methods_agree_on_the_sign": "too close to tell"}, "the tetragonal (P4₂/nmc) phase's energy over that of the polar phase in the film's named orientation, in meV per formula unit": {"r²SCAN+rVV10": 6.2, "r²SCAN": 4.4, "PBEsol": 7.3, "LDA": 13.3, "HSE06": 5.9, "methods_agree_on_the_sign": "yes"}, "the polar phase's gap, in eV": {"r²SCAN+rVV10": 0.0, "r²SCAN": 0.0, "PBEsol": 0.0, "LDA": -0.01, "HSE06": 0.0, "methods_agree_on_the_sign": "too close to tell"}, "the polar phase's last filled and first empty levels, in eV": {"HSE06": [0.0, 0.0]}}, "phases": {"polar orthorhombic (Pca2₁)": {"search": "PET-MAD relaxed 1 start, of which 1 kept this phase, and r²SCAN+rVV10 refined 2.", "r²SCAN+rVV10": {"a_b_c_A": [5.27, 5.061, 5.074], "volume_per_cation_site_A3": 33.84, "by_element": {"Zr": {"coordination": 6.6, "bond_A": 2.145, "bader_charge_e": 2.65}, "O": {"coordination": 3.4, "bond_A": 2.144, "bader_charge_e": -1.35}}, "mean_anion_shifts_from_fluorite_A": {"tetragonal_along_a": 0.363, "polar_along_c": 0.298, "antipolar_along_c": 0.29}, "mean_stress_in_the_plane_GPa": 0.0, "rms_shift_from_the_pure_phase_A": 0.03}, "r²SCAN": {"a_b_c_A": [5.284, 5.073, 5.089]}, "PBEsol": {"a_b_c_A": [5.255, 5.051, 5.061]}, "LDA": {"a_b_c_A": [5.213, 5.016, 5.02]}, "gap_eV": {"r²SCAN+rVV10": 1.69, "r²SCAN": 1.67, "PBEsol": 1.35, "LDA": 1.32, "HSE06": 2.32}, "lowest_sites_found": [{"what": "anion vacancy", "bonded_sites": ["Zr", "Zr", "Zr", "Zr"]}]}, "monoclinic (P2₁/c)": {"search": "PET-MAD relaxed 4 starts, of which 4 kept this phase, and r²SCAN+rVV10 refined 5.", "r²SCAN+rVV10": {"a_b_c_A": [5.27, 5.061, 5.265], "angles_deg": [98.6, 90.0, 90.0], "volume_per_cation_site_A3": 34.72, "by_element": {"Zr": {"coordination": 6.6, "bond_A": 2.14, "bader_charge_e": 2.64}, "O": {"coordination": 3.4, "bond_A": 2.14, "bader_charge_e": -1.34}}, "mean_stress_in_the_plane_GPa": -0.8}, "r²SCAN": {"a_b_c_A": [5.284, 5.073, 5.298], "angles_deg": [98.7, 90.1, 90.0]}, "PBEsol": {"a_b_c_A": [5.255, 5.051, 5.272], "angles_deg": [98.9, 90.1, 90.0]}, "LDA": {"a_b_c_A": [5.213, 5.016, 5.223], "angles_deg": [98.9, 90.0, 90.0]}, "gap_eV": {"r²SCAN+rVV10": 1.56, "r²SCAN": 1.52, "PBEsol": 1.14, "LDA": 1.1, "HSE06": 2.19}, "last_filled_and_first_empty_levels'_shifts_from_the_polar_phase_eV": {"HSE06": [-0.06, -0.2]}, "lowest_sites_found": [{"what": "anion vacancy", "bonded_sites": ["Zr", "Zr", "Zr", "Zr"]}]}, "antipolar orthorhombic (Pbca)": {"search": "PET-MAD relaxed 2 starts, of which 2 kept this phase, and r²SCAN+rVV10 refined 3.", "r²SCAN+rVV10": {"a_b_c_A": [5.27, 5.061, 5.033], "volume_per_cation_site_A3": 33.56, "by_element": {"Zr": {"coordination": 6.7, "bond_A": 2.148, "bader_charge_e": 2.65}, "O": {"coordination": 3.4, "bond_A": 2.146, "bader_charge_e": -1.35}}, "mean_stress_in_the_plane_GPa": -0.1}, "r²SCAN": {"a_b_c_A": [5.284, 5.073, 5.046]}, "PBEsol": {"a_b_c_A": [5.255, 5.051, 5.023]}, "LDA": {"a_b_c_A": [5.213, 5.016, 4.988]}, "gap_eV": {"r²SCAN+rVV10": 1.68, "r²SCAN": 1.65, "PBEsol": 1.3, "LDA": 1.26, "HSE06": 2.3}, "last_filled_and_first_empty_levels'_shifts_from_the_polar_phase_eV": {"HSE06": [-0.03, -0.05]}, "lowest_sites_found": [{"what": "anion vacancy", "bonded_sites": ["Zr", "Zr", "Zr", "Zr"]}]}, "tetragonal (P4₂/nmc)": {"search": "PET-MAD relaxed 1 start, of which 1 kept this phase, and r²SCAN+rVV10 refined 2.", "r²SCAN+rVV10": {"a_b_c_A": [5.27, 5.061, 5.074], "volume_per_cation_site_A3": 33.84, "by_element": {"Zr": {"coordination": 6.3, "bond_A": 2.148, "bader_charge_e": 2.66}, "O": {"coordination": 3.2, "bond_A": 2.148, "bader_charge_e": -1.35}}, "mean_stress_in_the_plane_GPa": 1.5, "rms_shift_from_the_pure_phase_A": 0.04, "share_of_Hf_and_Zr_with_eight_bonds_of_those_that_vacancies_allow": 1}, "r²SCAN": {"a_b_c_A": [5.284, 5.073, 5.087]}, "PBEsol": {"a_b_c_A": [5.255, 5.051, 5.06]}, "LDA": {"a_b_c_A": [5.213, 5.016, 5.017]}, "gap_eV": {"r²SCAN+rVV10": 1.62, "r²SCAN": 1.63, "PBEsol": 1.28, "LDA": 1.16, "HSE06": 2.27}, "last_filled_and_first_empty_levels'_shifts_from_the_polar_phase_eV": {"HSE06": [0.2, 0.15]}, "lowest_sites_found": [{"what": "anion vacancy", "bonded_sites": ["Zr", "Zr", "Zr", "Zr"]}]}, "best-oriented polar": {"search": "PET-MAD relaxed 2 starts, of which 2 kept this phase, and r²SCAN+rVV10 refined 3.", "r²SCAN+rVV10": {"a_b_c_A": [5.27, 5.061, 5.074], "volume_per_cation_site_A3": 33.84, "by_element": {"Zr": {"coordination": 6.6, "bond_A": 2.145, "bader_charge_e": 2.65}, "O": {"coordination": 3.4, "bond_A": 2.144, "bader_charge_e": -1.35}}, "mean_stress_in_the_plane_GPa": 0.0}, "r²SCAN": {"a_b_c_A": [5.284, 5.073, 5.089]}, "PBEsol": {"a_b_c_A": [5.255, 5.051, 5.061]}, "LDA": {"a_b_c_A": [5.213, 5.016, 5.02]}, "gap_eV": {"r²SCAN+rVV10": 1.69, "r²SCAN": 1.67, "PBEsol": 1.35, "LDA": 1.32, "HSE06": 2.32}, "last_filled_and_first_empty_levels'_shifts_from_the_polar_phase_eV": {"HSE06": [0.0, 0.0]}}, "non-polar orthorhombic (Pbcn)": {"not_found": "It wasn't found without stress, so it wasn't tried as a film."}}, "r²SCAN+rVV10_structure_of_the_polar_phase": {"cell_A": [[10.54, 0.0, 0.0], [0.0, 10.123, 0.0], [-0.006, 0.011, 10.148]], "fractional_positions": {"Zr": "0.0162 0.0076 0.0013; 0.0165 0.0090 0.4983; 0.9824 0.2439 0.2517; 0.9840 0.2414 0.7506; 0.0158 0.5087 0.9989; 0.0155 0.5096 0.5010; 0.9849 0.7422 0.2495; 0.9847 0.7421 0.7504; 0.2364 0.0089 0.2468; 0.2347 0.0077 0.7501; 0.2639 0.2399 0.0006; 0.2661 0.2414 0.4990; 0.2346 0.5081 0.2501; 0.2345 0.5083 0.7500; 0.2659 0.7406 0.9996; 0.2654 0.7421 0.4995; 0.5156 0.0083 0.0000; 0.5149 0.0086 0.5000; 0.4842 0.2412 0.2502; 0.4841 0.2413 0.7507; 0.5153 0.5079 0.9997; 0.5152 0.5088 0.5004; 0.4841 0.7408 0.2497; 0.4851 0.7413 0.7500; 0.7347 0.0084 0.2507; 0.7347 0.0088 0.7500; 0.7660 0.2417 0.9998; 0.7650 0.2414 0.5007; 0.7340 0.5093 0.2505; 0.7345 0.5084 0.7501; 0.7658 0.7410 0.9996; 0.7655 0.7417 0.5003", "O": "0.1178 0.1446 0.3686; 0.1336 0.1452 0.6259; 0.1163 0.1467 0.8836; 0.0676 0.4070 0.1778; 0.1834 0.4106 0.4322; 0.0654 0.4109 0.6825; 0.1845 0.4110 0.9317; 0.1331 0.6443 0.1257; 0.1160 0.6442 0.3752; 0.1337 0.6449 0.6256; 0.1166 0.6439 0.8752; 0.0667 0.9139 0.1829; 0.1836 0.9111 0.4343; 0.0649 0.9120 0.6825; 0.1839 0.9086 0.9299; 0.3821 0.1051 0.1256; 0.3673 0.1056 0.3763; 0.3836 0.1059 0.6259; 0.3659 0.1051 0.8757; 0.3123 0.3358 0.1849; 0.4341 0.3397 0.4318; 0.3160 0.3396 0.6814; 0.4344 0.3378 0.9341; 0.3832 0.6034 0.1256; 0.3661 0.6055 0.3755; 0.3838 0.6063 0.6256; 0.3668 0.6053 0.8753; 0.3160 0.8370 0.1811; 0.4344 0.8390 0.4318; 0.3161 0.8401 0.6818; 0.4345 0.8390 0.9320; 0.6347 0.1435 0.1258; 0.6162 0.1446 0.3758; 0.6334 0.1443 0.6259; 0.6162 0.1440 0.8759; 0.5645 0.4106 0.1825; 0.6842 0.4110 0.4326; 0.5655 0.4105 0.6824; 0.6837 0.4101 0.9317; 0.6335 0.6444 0.1257; 0.6161 0.6445 0.3760; 0.6338 0.6441 0.6257; 0.6166 0.6440 0.8756; 0.5656 0.9106 0.1824; 0.6840 0.9108 0.4315; 0.5659 0.9104 0.6816; 0.6841 0.9103 0.9319; 0.8890 0.1093 0.1255; 0.8658 0.1061 0.3760; 0.8839 0.1057 0.6254; 0.8662 0.1055 0.8756; 0.8141 0.3407 0.1817; 0.9341 0.3400 0.4336; 0.8160 0.3390 0.6825; 0.9330 0.3404 0.9306; 0.8840 0.6058 0.1259; 0.8663 0.6068 0.3755; 0.8836 0.6062 0.6258; 0.8662 0.6051 0.8753; 0.8168 0.8410 0.1809; 0.9338 0.8404 0.4313; 0.8157 0.8394 0.6822; 0.9350 0.8367 0.9331"}}, "run_times": ["one phase's search with PET-MAD, and its r²SCAN+rVV10 relaxations in our DFT code, 5 runs (96 atoms): 53 to 155 s each on 4 vCPUs (AMD EPYC).", "r²SCAN+rVV10 single points in our DFT code with a vacancy on each distinct site, and relaxations with steps from PET-MAD, 4 runs (95 atoms): 290 to 429 s each on 4 vCPUs (AMD EPYC).", "tighter r²SCAN+rVV10 relaxations of the phases in our DFT code, 6 runs (95 atoms): 45 to 76 s each on 8 vCPUs (AMD EPYC, AMD EPYC 9755, Intel Xeon 6975P-C).", "one phase's r²SCAN+rVV10 relaxations in our DFT code as a clamped film, with starts and steps from PET-MAD, 5 runs (95 atoms): 411 to 1,480 s each on 8 vCPUs (AMD EPYC, AMD EPYC 9755, Intel Xeon).", "r²SCAN+rVV10 single points in our DFT code, with a search for lower electronic states and Bader charges (95 atoms): 3,733 s on 8 vCPUs (AMD EPYC 9755).", "the phases, bands and saddle relaxed again in r²SCAN, in our DFT code, with steps from PET-MAD (95 atoms): 9,037 s on 8 vCPUs (Intel Xeon Platinum 8488C).", "tighter r²SCAN relaxations of the phases in our DFT code (95 atoms): 235 s on 8 vCPUs (AMD EPYC 9755).", "r²SCAN single points in our DFT code, with a search for lower electronic states (95 atoms): 597 s on 8 vCPUs (AMD EPYC 9755).", "the phases, bands and saddle relaxed again in PBEsol, in our DFT code, with steps from PET-MAD (95 atoms): 1,555 s on 8 vCPUs (AMD EPYC 9755).", "tighter PBEsol relaxations of the phases in our DFT code (95 atoms): 156 s on 8 vCPUs (AMD EPYC 9755).", "PBEsol single points in our DFT code, with a search for lower electronic states (95 atoms): 127 s on 8 vCPUs (AMD EPYC 9755).", "the phases, bands and saddle relaxed again in LDA, in our DFT code, with steps from PET-MAD (95 atoms): 1,934 s on 8 vCPUs (AMD EPYC 9755).", "tighter LDA relaxations of the phases in our DFT code (95 atoms): 156 s on 8 vCPUs (AMD EPYC 9755).", "LDA single points in our DFT code, with a search for lower electronic states (95 atoms): 186 s on 8 vCPUs (Intel Xeon 6975P-C).", "HSE06 single points in our DFT code, with a search for lower electronic states (95 atoms): 74 s on one H100."]}